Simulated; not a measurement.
{"formula": "Mg5Ag2Ga12", "space_group": "C2/m", "property": "orbital make-up of the electronic states", "method": {"name": "r²SCAN, with Löwdin's projections of the states", "program": "our DFT code", "known_error": "In our tests on 61 crystals, our DFT code and VASP agreed within 0.05 eV on a centre and 1 point on a share nine times in ten, but another choice of orbitals often changes a share by 10 to 60% of itself, and typically moves a centre by 0.1 eV, or by 0.3 for an early metal's d and 0.7 for a metal's p."}, "notes": ["Our DFT code projects the states on free atoms' orbitals, made orthogonal by Löwdin's method, and our own script averages over energy, so counts and shares are approximate.", "A shell's centre is the mean energy of the middle 80% of its filled states, over all its element's atoms, and its marks are the means around their 10% and 90% points. Its count includes its share of the bonds, so a formally empty shell has one too.", "Energies are from the Fermi level, and states are counted down to −12 eV, or −17 for Ga 4s and Ga 4p. A shell may have gaps between its marks, so its centre is a mean and needn't be a level. Weight in a distant band can pull a mark far out, and the centre too.", "Densities of states are of both spins, and are converged to about 5%, except beside narrow peaks and in dips. Those at the Fermi level are averaged over about 0.1 eV, so beside a steep edge they take in its tail.", "The rest of the states lies in shells that aren't named, such as most elements' outer s, or in no orbital, as between the atoms. Most metals' empty p shells aren't projected on, so their neighbours' counts and shares take in part of that weight."], "values": {"filled_shells": {"Ag 4d": {"electrons_per_atom": 9.7, "centre_eV": -5.92, "lower_mark_eV": -6.9, "upper_mark_eV": -4.5}, "Ga 4s": {"electrons_per_atom": 1.3, "centre_eV": -6.28, "lower_mark_eV": -9.8, "upper_mark_eV": -1.6}, "Ga 4p": {"electrons_per_atom": 2.4, "centre_eV": -3.63, "lower_mark_eV": -8.2, "upper_mark_eV": -0.7}}, "states_at_the_fermi_level_per_eV_per_atom": 0.3, "mean_states_per_eV_per_atom_in_ranges_from_the_fermi_level": {"−1.5 to 0 eV": 0.32, "−0.3 to 0 eV": 0.29, "0 to 0.3 eV": 0.32, "0 to 1.5 eV": 0.34}, "shares_at_the_fermi_level_percent": {"Ga 4p": 62, "Ga 4s": 21, "Ag 4d": 3, "the rest": 14}, "states_at_the_fermi_level_per_eV_per_atom_of_its_element": {"Ag 4d": 0.079, "Ga 4s": 0.1, "Ga 4p": 0.3}}, "structure": {"cell": {"a": 12.851, "b": 8.623, "c": 6.325, "beta": 91.7}, "sites": [["Mg", "2a", 0, 0, 0], ["Mg", "4i", 0.2745, 0, 0.9424], ["Mg", "4i", 0.3257, 0, 0.4652], ["Ag", "4h", 0, 0.266, 0.5], ["Ga", "4i", 0.1133, 0, 0.551], ["Ga", "4i", 0.4922, 0, 0.8001], ["Ga", "8j", 0.1366, 0.2452, 0.8215], ["Ga", "8j", 0.1607, 0.2049, 0.2348]], "relaxed_in": "r²SCAN", "starting_structure": "a calculated one from the Alexandria database"}, "ground_state": {"method": "r²SCAN", "program": "our DFT code", "energy_above_hull_meV_per_atom": 87, "magnetic_order": "none"}, "notes_on_the_results": {"notes": ["Within 1.5 eV of the Fermi level the density of states, per eV and atom and averaged over about 0.1 eV, is highest (0.40) at the upper end of that range. Within 1.5 eV of the Fermi level it is lowest (0.28) at −0.60 eV."]}, "run_times": {"this_property": ["Our DFT code, r²SCAN single point with density of states (19 atoms, 150 k-points, 891-point k-mesh for the density of states): 88 s on 16 vCPUs (Intel Xeon)."]}}